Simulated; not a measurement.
{"formula": "MnGa2MoO6", "space_group": "C2/c", "property": "orbital make-up of the electronic states", "method": {"name": "r²SCAN+U (U = 1.7 eV on Mn and 2.7 eV on Mo), with Löwdin's projections of the states", "program": "our DFT code", "known_error": "In our tests on eleven compounds of Cr to Ni, VASP's U, which acts on other orbitals than our DFT code's, gave the d states 1 to 9 points more of the valence edge, in one made the lowest empty state another band's, and moved the d states' centre up by up to 0.4 eV and the anion's p down by up to 0.6 in the five where those were compared, while another choice of orbitals often changes a share by 10 to 60% of itself."}, "notes": ["Our DFT code projects the states on free atoms' orbitals, made orthogonal by Löwdin's method, and our own script averages over energy, so counts and shares are approximate.", "A shell's centre is the mean energy of the middle 80% of its filled states, over all its element's atoms, and its marks are the means around their 10% and 90% points. Its count includes its share of the bonds, so a formally empty shell has one too.", "What a shell has below the lowest energy that is counted, as in the 2s bands of N, O and F, is left out, so its count can be short.", "Energies are from the valence-band top, and states are counted down to −12 eV, or −17 for Ga 4s. A shell may have gaps between its marks, so its centre is a mean and needn't be a level. Weight in a distant band can pull a mark far out, and the centre too.", "The U lowers the filled states of the shell that it acts on and raises the empty ones, so these figures depend on its size.", "The shares of the highest filled and the lowest empty state are means over any states that are degenerate with them. Those within 0.3 eV can differ, since a flatter band nearby can outweigh that state.", "The rest of the states lies in shells that aren't named, such as most elements' outer s, or in no orbital, as between the atoms. Most metals' empty p shells aren't projected on, so their neighbours' counts and shares take in part of that weight.", "The remaining notes are on the crystal's structure and ground state.", "The gap in r²SCAN+U may be too narrow, but a U on Mo or W can also open a gap in a crystal that is really a metal.", "r²SCAN+U can choose the wrong magnetic order, or give one to a crystal that really has none."], "caution": "The crystal's structure or ground state is in some doubt; see the notes after the results.", "values": {"filled_shells": {"Mn 3d": {"electrons_per_atom": 5.2, "centre_eV": -2.36, "lower_mark_eV": -5.0, "upper_mark_eV": -0.2}, "Ga 4s": {"electrons_per_atom": 0.5, "centre_eV": -7.21, "lower_mark_eV": -7.9, "upper_mark_eV": -4.3}, "Ga 4p": {"electrons_per_atom": 0.7, "centre_eV": -5.11, "lower_mark_eV": -6.6, "upper_mark_eV": -2.7}, "Mo 4d": {"electrons_per_atom": 3.7, "centre_eV": -3.83, "lower_mark_eV": -6.8, "upper_mark_eV": -0.5}, "O 2p": {"electrons_per_atom": 5.0, "centre_eV": -4.04, "lower_mark_eV": -6.6, "upper_mark_eV": -1.9}}, "shares_within_0.3_eV_of_the_valence_band_top_percent": {"Mn 3d": 45, "O 2p": 40, "Mo 4d": 9, "Ga 4p": 1, "the rest": 4}, "shares_within_0.3_eV_of_the_conduction_band_bottom_percent": {"Mo 4d": 69, "O 2p": 23, "Ga 4p": 2, "Mn 3d": 1, "Ga 4s": 1, "the rest": 3}, "shares_of_the_highest_filled_state_percent": {"O 2p": 44, "Mn 3d": 41, "Mo 4d": 10, "Ga 4p": 1, "the rest": 4}, "shares_of_the_lowest_empty_state_percent": {"Mo 4d": 73, "O 2p": 19, "Ga 4p": 3, "Ga 4s": 1, "Mn 3d": 1, "the rest": 3}}, "structure": {"cell": {"a": 9.718, "b": 9.221, "c": 5.307, "beta": 99.38}, "sites": [["Mn", "4e", 0, 0.086, 0.25], ["Ga", "8f", 0.1902, 0.407, 0.3017], ["Mo", "4e", 0, 0.7288, 0.25], ["O", "8f", 0.1081, 0.2613, 0.0984], ["O", "8f", 0.118, 0.1021, 0.6354], ["O", "8f", 0.1359, 0.4219, 0.623]], "relaxed_in": "r²SCAN+U (U = 1.7 eV on Mn and 2.7 eV on Mo)", "starting_structure": "a calculated one from the Alexandria database"}, "ground_state": {"method": "r²SCAN+U", "program": "our DFT code", "energy_above_hull_meV_per_atom": 56, "magnetic_order": "antiferromagnetic"}, "notes_on_the_results": {"notes": ["The remaining notes are on the crystal's structure and ground state.", "In rougher runs, whose k-points may differ, another magnetic order has nearly the lowest one's energy, and a gap in r²SCAN+U that is about 0.4 eV narrower.", "The electrons with a U may settle in several states, and this is the lowest that a search found in this cell."]}, "run_times": {"this_property": ["Our DFT code, r²SCAN+U single point with density of states (20 atoms, 80 k-points, 891-point k-mesh for the density of states, spin-polarised): 3.3 min on 16 vCPUs (AMD EPYC)."]}}